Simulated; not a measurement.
{"formula": "Cu2S", "space_group": "Pnma", "property": "band gap under pressure", "method": {"name": "r²SCAN, from cells of slightly less and more volume with the shape and atoms relaxed, at 0 K", "program": "dft", "known_error": "In our tests of r²SCAN on nine mostly stiff crystals without moments, the gap's dE/d ln V was on average 1.0 eV from the measured one and its dE/dP 7 meV per GPa, though a soft crystal's error per GPa can be many times that."}, "notes": ["The remaining notes are on the crystal's structure and ground state.", "r²SCAN puts Cu's and Ag's filled d levels too high, so such a compound's gap is typically 0.6 to 1.1 eV too narrow, and can close."], "caution": "The crystal's structure or ground state is in some doubt; see the notes after the results.", "values": {"gap_slope_with_pressure_meV_per_GPa": -63.3, "gap_slope_with_log_volume_eV": 3.68, "least_direct_gap_slope_with_log_volume_eV": 4.5, "hydrostatic_bulk_modulus_GPa": 58.1}, "structure": {"cell": {"a": 7.032, "b": 3.992, "c": 6.472}, "sites": [["Cu", "4c", 0.0327, 0.25, 0.137], ["Cu", "4c", 0.2146, 0.25, 0.7759], ["S", "4c", 0.2221, 0.25, 0.42]], "relaxed_in": "r²SCAN", "starting_structure": "a calculated one from the Open Quantum Materials Database"}, "ground_state": {"method": "r²SCAN", "program": "dft", "energy_above_hull_meV_per_atom": 31, "band_gap_eV": 0.12, "magnetic_order": "none"}, "notes_on_the_results": {"notes": ["With 1% less and more volume (steps of 0.01 in ln V), and the shape and atoms relaxed, the pressure changes by +0.59 and −0.58 GPa, which is a bulk modulus of 58.1 GPa. Each 1% of volume changes a by 0.71%, b by 0.31% and c by −0.02%.", "The r²SCAN gap changes by −36 meV when squeezed and by +38 meV when stretched, so dE/d ln V is 3.68 eV and dE/dP is −63.3 meV per GPa.", "The least direct gap changes by −45 meV when squeezed and by +45 meV when stretched, so its dE/d ln V is 4.50 eV and its dE/dP is −77.4 meV per GPa.", "The remaining notes are on the crystal's structure and ground state.", "Another structure of this formula, one from the Materials Project in space group P2_1/c, lies 12 meV per atom below the crystal.", "Another structure of this formula, one from the Materials Project in space group P4_32_12, lies 6 meV per atom below the crystal."]}, "run_times": {"this_property": ["r²SCAN relaxation in a fixed cell, 8 runs (12 atoms, 224 k-points): from 10 s (1 step) to 31 s (5 steps) on 16 vCPUs (Intel Xeon), summing to 2.7 min.", "r²SCAN single point with band energies, 3 runs (12 atoms, 128 k-points, bands at 139 k-points): 13 to 25 s each on 16 vCPUs (Intel Xeon), summing to 52 s.", "Together these used 57 vCPU-minutes."]}}